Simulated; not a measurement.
{"formula": "SrAu2Al", "space_group": "Pnma", "property": "electric field gradients and quadrupole couplings", "method": {"name": "r²SCAN", "program": "dft", "known_error": "These runs use's own PAW data, which differ from the ground state's."}, "notes": ["The gradients are for atoms at rest. Vzz is the tensor's principal value of largest size. A coupling is the size of eQVzz/h, for the isotope's tabulated quadrupole moment Q (Stone, IAEA, INDC(NDS)-0833, 2021).", "Spin–orbit coupling is left out, which can move the gradients at and beside Au. In our tests it moved some heavy elements' by next to nothing, and Bi's in Bi₂Se₃ by over half."], "caution": "Some of these results are doubtful; see the notes after them.", "structure": {"cell": {"a": 7.8, "b": 7.064, "c": 6.467}, "sites": [["Sr", "4c", 0.0172, 0.25, 0.1536], ["Au", "8d", 0.1754, 0.0528, 0.5767], ["Al", "4c", 0.3628, 0.25, 0.8487]], "relaxed_in": "r²SCAN", "starting_structure": "a calculated one from the Alexandria database"}, "values": {"sites": {"Sr": {"Vzz_1e21_V_per_m2": -3.02, "asymmetry": 0.62, "isotope": "87Sr", "quadrupole_coupling_size_MHz": 22.3, "highest_NQR_line_MHz": 3.6}, "Au": {"Vzz_1e21_V_per_m2": 28.3, "asymmetry": 0.96, "Vzz_axis": "at 82° to its shortest bond (to Al)", "isotope": "197Au", "quadrupole_coupling_size_MHz": 375, "highest_NQR_line_MHz": 214}, "Al": {"Vzz_1e21_V_per_m2": 2.11, "asymmetry": 0.04, "isotope": "27Al", "quadrupole_coupling_size_MHz": 7.46, "highest_NQR_line_MHz": 2.24}}}, "ground_state": {"method": "r²SCAN", "program": "dft", "energy_above_hull_meV_per_atom": 45, "magnetic_order": "none"}, "notes_on_the_results": {"notes": ["By Löwdin's projections in the DFT code, Au's d orbitals hold 9.64 electrons, and dxy + dx²−y² − (dxz + dyz)/2 − dz² is −0.06, with z along the axis of Vzz. These counts move charge from anions to cations, so they compare only between sites with like neighbours, and to about 0.03 electron. A positive imbalance makes Vzz more positive, but uneven p orbitals, which aren't counted, often outweigh it.", "The gradient at Au is less sure than the known error says. Those of linear gold(I) were 11 to 38% too small, and those of square-planar gold(III) up to 1.9 mm/s off, most of all where the measured one is near zero.", "At Sr and Al, a coarser mesh of k-points may change the gradient by up to a quarter, or by 0.04 × 10²¹ V/m² where it is small.", "Where the asymmetry is near 1, Vzz's sign and axis say little.", "The remaining notes are on the crystal's structure and ground state.", "The crystal lies 45 meV per atom above another structure of this formula, one built by analogy with a form of SrAu₂Cd, in space group Pnma too but with its atoms arranged differently."]}, "run_times": {"this_property": ["r²SCAN single point with electric field gradients (16 atoms, 504 k-points): 1.9 min on 4 vCPUs (Intel Xeon).", "r²SCAN single point with electric field gradients on a coarser k-mesh as a check (16 atoms, 240 k-points): 79 s on 4 vCPUs (Intel Xeon).", "r²SCAN single point (16 atoms, 240 k-points): 14 s on 16 vCPUs (AMD EPYC).", "Together these used 17 vCPU-minutes."]}}